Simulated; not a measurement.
{"formula": "SnSe2", "space_group": "I-42d", "property": "Pockels effect", "method": {"name": "r²SCAN perturbation theory for χ⁽²⁾, the Raman tensors and the Born charges, and r²SCAN+rVV10 finite displacements for the vibrations at Γ, in a clamped cell at 0 K and at low optical frequency", "program": "The DFT code, with our own scripts for combining those by Veithen, Gonze and Ghosez's formula", "known_error": "In our tests on three crystals whose gaps in r²SCAN are under 1.5 eV, CdSe's r was 0.9 times the measured one, GaAs's 1.4 times, and CuCl's had the wrong sign."}, "notes": ["r is in Voigt's notation, with x, y and z along a, b and c. Symmetry gives the entries that aren't listed, and all change sign in the inverted crystal.", "Each largest value is over all polarisations of the light and directions of the field. The field's sense, which isn't given, is the one that makes r positive, and its parts' signs follow that.", "A field E changes the refractive index n by −n³rE/2.", "The values leave out spin–orbit coupling.", "The remaining notes are on the crystal's structure and ground state.", "The gap in r²SCAN+rVV10 is typically 20 to 30% too narrow, by our tests."], "structure": {"cell": {"a": 5.818, "c": 10.801}, "sites": [["Sn", "4a", 0, 0, 0], ["Se", "8d", 0.2739, 0.25, 0.125]], "relaxed_in": "r²SCAN+rVV10", "starting_structure": "a calculated one from the Alexandria database"}, "values": {"largest_r_pm_per_V": 12.3, "largest_n3r_pm_per_V": 229, "largest_n3r_over_the_permittivity_along_the_field_pm_per_V": 21.3, "of_the_largest_r": {"light_polarised": "at θ = 49° from z and φ = 45° from x", "field": "at θ = 67° from z and φ = 45° from x", "electrons_part_pm_per_V": 6.65, "ions_part_pm_per_V": 5.64, "clamped_permittivity_along_the_field": 10.9, "vibrations_that_give_most": [{"frequency_cm-1": 45, "part_pm_per_V": 4.98, "kinetic_energy": "90% on Se"}, {"frequency_cm-1": 81, "part_pm_per_V": 0.75, "kinetic_energy": "75% on Se and 25% on Sn"}]}, "r_pm_per_V": {"r41": -11.5, "r63": -8.28}, "electrons_parts_pm_per_V": {"r41": -5.74, "r63": -6.36}, "ions_parts_pm_per_V": {"r41": -5.72, "r63": -1.92}, "refractive_indices_for_light_polarised": {"across c": 2.594, "along c": 2.731}}, "measured": ["Measured on SnSe2 (P-3m1): refractive index 3.26 (in the basal plane).", "Measured on SnSe2 (P-3m1): refractive index 2.88 (along c)."], "ground_state": {"method": "r²SCAN+rVV10", "program": "dft", "energy_above_hull_meV_per_atom": 67, "magnetic_order": "none"}, "notes_on_the_results": {"notes": ["The electrons' response keeps r²SCAN's own gap, which is about 1.5 eV on its k-mesh, though a mesh can miss the band edges. The cell is clamped, as above its acoustic resonances, so the part that a piezoelectric strain adds is left out.", "The product n³r is largest for about the same light and field as r.", "The ratio of n³r to the clamped permittivity along the field is largest for about the same light and field as r.", "The remaining notes are on the crystal's structure and ground state.", "The crystal lies 67 meV per atom above another structure of this formula, a measured one (COD 1548807) in space group P-3m1."]}, "run_times": {"this_property": ["r²SCAN DFPT Raman tensors and χ⁽²⁾ with their ground state (6 atoms, 4×4×4 k-mesh, 7×7×7 k-mesh for the density and further k-points of its own for the field's response): 2.0 min on 16 vCPUs (AMD EPYC).", "r²SCAN+rVV10 finite-difference Γ-point phonons with their ground state (6 atoms, 147 k-points): 69 s on 16 vCPUs (Intel Xeon).", "r²SCAN DFPT permittivity and Born charges with their ground state (6 atoms, 147 k-points, further k-points of its own for the field's response): 20 s on 16 vCPUs (AMD EPYC).", "Together these used 55 vCPU-minutes."]}}